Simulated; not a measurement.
{"step": "HCOOH* → HCO* + OH*", "covered_by": "dmbd*, 2 in the cell, or 1.2 a nm²", "abbreviations": {"dmbd": "2,3-dimethylbutadiene, C6H10"}, "face": "Ru(10-15)", "about": "Part of a network of reactions for the thermal atomic layer deposition of Ru on itself. The slab was cut from the crystal at rev-vdW-DF2's lattice (a = 2.711, c = 4.276 Å), and is 7.2 Å thick, with its lowest 50% of atoms held. It has narrow (0001) terraces, between steps of both close-packed sorts. In rev-vdW-DF2's tests of this slab with Cl, CO and an adatom, a finer k-mesh than the energies' moved an energy of adsorption by up to 0.01 eV (0.6%), a wider cell (where the site was the same) by 0.01 eV (0.6%), and more held layers by 0.13 eV (7.0%), where the percentages are of those energies' mean size.", "method": "Plane-wave PAW DFT in our DFT code. rev-vdW-DF2 made the structures and vibrations, from starts that learned potentials proposed, and r²SCAN+rVV10, optB88-vdW and RPBE are single points on those structures. optB88-vdW is close kin to rev-vdW-DF2, so their agreement shows little. RPBE has no dispersion, so it binds large fragments too weakly, to the slab and to each other. A star marks what is adsorbed. Energies are electronic, with no zero-point energy unless they say so. PET-MAD ran with D3 dispersion. The slab is Ru100, with its lowest 50 atoms held, in a cell of 1.69 nm² by 25 Å, with a dipole correction. Its k-mesh is 2×2 shifted for structures and 2×2 shifted for energies, which are extrapolated from a Gaussian smearing of 0.2 eV. Each energy had a search for lower electronic states. rev-vdW-DF2's also tested for a magnet, and the other methods have spin only where it found one. In a bond or a structure the slab's atoms are marked (s) and the layer's (l), and z is from the slab's highest atom under the layer alone. Atoms count as bonded within 1.22 times the sum of their covalent radii plus 0.1 Å, and hollows of different stacking aren't told apart. Wavenumbers are with the slab held still, so by the reduced mass the stretch of a bond to one of its atoms is too low, by up to about half where that atom is much the lighter. The layer is held still too, so the stretch of a heavy atom's bond to one of its light atoms can be several times too low. The layer's copies are spectators, and whatever the equation names is added to them. Every structure has that same count, which stay whole on the slab but are arranged anew, and its energy is taken against the layer alone, as its own search arranged it, which needn't be the lowest way. What is added can squeeze the spectators into the rest of a small cell, which can cost more than on a wide face at this coverage. Only a metal atom that is added, bare or in a complex, may bond to spectators, and not if one of its ligands is their like. Any other bond to one counts as another species, and so as another step. Whether such a layer would form, or last at a process's temperature, isn't tested here. Each reactant and product is at its lowest found, in a cell of its own with the whole layer.", "the_layer_alone_in_rev-vdW-DF2": {"copies_by_their_bonds": {"C to 1 Ru (×3); C to 2 Ru": 1, "C to 1 Ru (×2); C to 2 Ru (×2)": 1}}, "search": "The learned potential PET-MAD began 18 scans and 40 guesses with the bonds half made, tried tops in 112 further arrangements of the spectators, and refined the lowest. DFT tried 3 of its lowest paths, and a lower one may exist. Moves between sites, of the spectators too, are taken to be faster than the step.", "known_errors": ["Against 15 barriers of small molecules on Ru, Rh, Ir and NiAl, derived from measurements (three are those of functionals that match molecular beams, one of them RPBE), the mean absolute error was 0.41 eV (46% of the mean size) in rev-vdW-DF2, 0.50 (55%) in r²SCAN+rVV10, 0.35 (39%) in optB88-vdW and 0.16 (18%) in RPBE. On average rev-vdW-DF2 put the 7 from the gas 0.56 eV (77%) too low, the 5 splittings on the surface 0.29 eV (31%) too low and the 3 recombinations 0.28 eV (22%) too high. In rev-vdW-DF2, 29 differences between them of over 0.2 eV (0.87 on average) were 58% off, and 86% had the right sign. So rev-vdW-DF2 missed our pass mark (0.2 eV and 25%, with differences under 50% off and 85% right in sign). RPBE met it. Trends between faces are barely tested. No measured case had a halogen, a precursor or a large ligand, or was on Mo or a silicide.", "That check is of clean faces. Among spectators only two values were checked, water's binding among O on Ru and CO's barrier to burning among O on Rh (with 0.44 of a layer, against the measured 0.5), and the mean absolute error was 0.18 eV (20% of the mean size) in rev-vdW-DF2, 0.33 (37%) in r²SCAN+rVV10, 0.18 (21%) in optB88-vdW and 0.27 (30%) in RPBE. These are too few for a pass.", "A lower arrangement may exist. A fragment that is no step's reactant has seldom had such a start.", "Of 161 random states and tops on covered faces, a search twice as long from another seed found one lower by over 0.1 eV for 29 (18%), by 1.12 eV at most, and only a higher one for 25. It found one for 1 of the 2 that had none.", "In 14 random cases with no spin in the narrower cells, VASP's r²SCAN+rVV10 gave the saddles' heights over their two ends within 0.008 eV of this program's on average (1.0% of their mean size), and 0.04 eV at worst."], "outcome": "The top is a saddle that was converged on DFT's forces, with a negative curvature along its mode. DFT relaxations from its two sides gave the structures before and after it. Those could stop at 0.05 eV/Å, so either may be a shelf and no true minimum.", "top_above_the_reactants_eV": {"covered": {"rev-vdW-DF2": 0.42, "r²SCAN+rVV10": 0.46, "optB88-vdW": 0.35, "RPBE": 0.4, "range": "0.11 eV, 27% of their mean size (0.11 eV without RPBE)"}, "clean": {"rev-vdW-DF2": 0.44, "r²SCAN+rVV10": 0.48, "optB88-vdW": 0.39, "RPBE": 0.43}}, "top_above_the_free_molecule_eV": {"covered": {"rev-vdW-DF2": -0.91, "r²SCAN+rVV10": -1.14, "optB88-vdW": -0.98, "RPBE": -0.08, "range": "1.06 eV, 136% of their mean size (0.23 eV without RPBE)", "signs": "agree"}, "clean": {"rev-vdW-DF2": -0.87, "r²SCAN+rVV10": -1.12, "optB88-vdW": -0.9, "RPBE": -0.1}}, "top_above_the_products_eV": {"covered": {"rev-vdW-DF2": 1.56, "r²SCAN+rVV10": 1.74, "optB88-vdW": 1.4, "RPBE": 1.23, "range": "0.51 eV, 34% of their mean size (0.34 eV without RPBE)"}, "clean": {"rev-vdW-DF2": 1.48, "r²SCAN+rVV10": 1.64, "optB88-vdW": 1.36, "RPBE": 1.17}}, "reaction_energy_eV": {"covered": {"rev-vdW-DF2": -1.14, "r²SCAN+rVV10": -1.28, "optB88-vdW": -1.05, "RPBE": -0.83, "range": "0.45 eV, 42% of their mean size (0.23 eV without RPBE)", "signs": "agree"}, "clean": {"rev-vdW-DF2": -1.05, "r²SCAN+rVV10": -1.16, "optB88-vdW": -0.97, "RPBE": -0.74}}, "rise_of_the_top_from_the_clean_face_eV": {"rev-vdW-DF2": -0.04, "r²SCAN+rVV10": -0.02, "optB88-vdW": -0.08, "RPBE": 0.01, "range": "0.09 eV, of values near zero (0.06 eV without RPBE)", "signs": "too near zero to tell"}, "rates": {"about": "By transition-state theory, at kT/h over the highest in free energy of the top and the two sides, with no tunnelling, diffusion or count of equivalent paths. Where two fragments meet, a constant is per site, and is to be multiplied by both coverages. The adsorbate's atoms vibrate harmonically on a rigid slab, with imaginary modes and those under 50 cm⁻¹ raised to that, which understates the entropy of what is loosely bound. They leave out the layer's own vibrations and the entropy of its arrangements.", "°C": [200, 300, 400], "forward": {"rev-vdW-DF2_zero_point_change_to_the_top_eV": -0.07, "rev-vdW-DF2_prefactor_over_the_top_at_300_°C_per_s": "1.1e+13", "log10_rate_constant_per_s": {"rev-vdW-DF2": [9.3, 10.0, 10.5], "r²SCAN+rVV10": [8.8, 9.6, 10.2], "optB88-vdW": [10.0, 10.6, 11.0], "RPBE": [9.5, 10.2, 10.6], "range": [1.2, 1.0, 0.8], "range_without_RPBE": [1.2, 1.0, 0.8]}}, "backward": {"rev-vdW-DF2_zero_point_change_to_the_top_eV": 0.06, "rev-vdW-DF2_prefactor_over_the_top_at_300_°C_per_s": "1.9e+13", "log10_rate_constant_per_s": {"rev-vdW-DF2": [-4.0, -0.9, 1.2], "r²SCAN+rVV10": [-5.9, -2.5, -0.2], "optB88-vdW": [-2.3, 0.5, 2.4], "RPBE": [-0.4, 2.0, 3.7], "range": [5.5, 4.5, 3.9], "range_without_RPBE": [3.6, 3.0, 2.6]}}, "from_the_gas": {"about": "Of an ideal gas that is trapped at every collision, and then either leaves or takes this step, on 15 sites a nm². It assumes a free way to where the path begins, which may be a ready hole in the layer, so the real chance may be orders of magnitude lower.", "collisions_per_site_and_s_at_10_Pa": [12000.0, 11000.0, 10000.0], "log10_chance_per_collision_if_the_way_in_is_free": {"rev-vdW-DF2": [0.0, 0.0, 0.0], "r²SCAN+rVV10": [0.0, 0.0, 0.0], "optB88-vdW": [0.0, 0.0, 0.0], "RPBE": [-3.0, -3.1, -3.1], "range": [3.0, 3.1, 3.1], "range_without_RPBE": [0.0, 0.0, 0.0]}}}, "in_rev-vdW-DF2": {"apart": {"HCOOH*": "O to 1 Ru (×2); C to 2 Ru", "HCO*": "C to 3 Ru; H to 1 Ru; O to 2 Ru", "OH*": "O to 2 Ru"}, "along_the_path": {"before": {"eV_against_the_top_on_the_structures_mesh": -0.42, "parting_C2–O4_Å": 1.45, "bonded": "O to 1 Ru (×2); C to 1 Ru"}, "top": {"eV_against_the_top_on_the_structures_mesh": 0.0, "parting_C2–O4_Å": 2.0, "bonded": "O to 1 Ru (×2); C to 1 Ru"}, "after": {"eV_against_the_top_on_the_structures_mesh": -1.14, "parting_C2–O4_Å": 3.0, "bonded": "O to 2 Ru (×2); C to 2 Ru"}}, "at_the_top": {"bonds_to_the_slab_Å": {"O1–Ru(s)": [2.11], "C2–Ru(s)": [2.05], "O4–Ru(s)": [2.1]}, "own_bonds_Å": {"O1–C2": 1.26, "C2–H3": 1.1, "O4–H5": 0.98}, "bader_charge_e": -0.72, "bader_charges_e": {"O1": -1.09, "C2": 0.73, "H3": 0.09, "O4": -0.98, "H5": 0.53}, "work_function_eV": {"the_layer_alone": 4.11, "with_it": 4.17}, "wavenumbers_cm-1": "221i 78 87 158 331 357 416 491 532 711 854 1198 1367 2932 3610", "to_the_nearest_spectators_Å": ["O1–H(l) 2.70", "H3–H(l) 2.73"], "structure_Å": "O1 0.00 0.00 1.66; C2 0.37 -1.17 1.36; H3 -0.04 -2.03 1.92; O4 2.22 -1.71 1.89; H5 2.79 -0.94 2.11; Ru(s) 0.51 0.92 -0.17; Ru(s) 1.74 -1.49 -0.14; H(l) -0.67 2.51 2.41; H(l) -2.76 -1.79 2.14"}}, "notes": ["Some of the clean face's values are from a cell of another width."], "doubts": ["The barrier to getting through the layer from the gas has no estimate here, and may be what limits this step.", "Some of these results are doubtful; see the notes after them."], "notes_on_the_results": {"doubts": ["In rev-vdW-DF2 1 of 4 starts of HCOOH* didn't stay as they were. The lowest of those became COOH* + H*, 0.30 eV below the given state, which may be short-lived.", "In rev-vdW-DF2 1 of 5 starts of HCOOH* on the clean face didn't stay as they were. The lowest of those became COOH* + H*, 0.36 eV below the given state, which may be short-lived."]}, "run_times": ["a search for a fragment's layers with the learned potential PET-MAD (180 atoms): 2,942 s on 16 vCPUs (AMD EPYC).", "anneals by molecular dynamics, and relaxations with a learned potential, and not DFT (132 atoms): 115 s on one shared H100.", "relaxations with a learned potential, and not DFT (132 atoms): 2 s on one shared H100.", "rev-vdW-DF2 relaxation of a slab in our DFT code, 4 runs (132 atoms): 190 to 670 s each on 16 vCPUs (AMD EPYC, Intel Xeon).", "rev-vdW-DF2 single point on a slab in our DFT code, with a search for lower electronic states, 3 runs (132 to 137 atoms): 56 to 856 s each on 16 vCPUs (AMD EPYC).", "a search for a fragment's poses with the learned potential PET-MAD (105 atoms): 786 s on 16 vCPUs (AMD EPYC).", "a search for a step's saddles with the learned potential PET-MAD, 2 runs (105 to 137 atoms): 603 to 2,085 s each on 16 vCPUs (AMD EPYC).", "a search for a fragment's poses among spectators with the learned potential PET-MAD (137 atoms): 549 s on 16 vCPUs (AMD EPYC).", "rev-vdW-DF2 search for a saddle and its ends in our DFT code, with the learned potential PET-MAD choosing the steps (137 atoms): 2,723 s on 16 vCPUs (AMD EPYC).", "r²SCAN+rVV10 single point on a slab in our DFT code, with a search for lower electronic states, 2 runs (132 to 137 atoms): 345 to 654 s each on 16 vCPUs (AMD EPYC, Intel Xeon).", "optB88-vdW single point on a slab in our DFT code, with a search for lower electronic states, 2 runs (132 to 137 atoms): 97 to 147 s each on 16 vCPUs (AMD EPYC, Intel Xeon).", "RPBE single point on a slab in our DFT code, with a search for lower electronic states, 2 runs (132 to 137 atoms): 42 to 108 s each on 16 vCPUs (AMD EPYC, Intel Xeon).", "rev-vdW-DF2 force constants of an adsorbate by finite differences in our DFT code (137 atoms): 2,144 s on 16 vCPUs (Intel Xeon)."]}